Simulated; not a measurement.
{"formula": "Li(NH3)BH4", "space_group": "Pnma", "property": "phonon spectrum", "method": {"name": "harmonic phonons by finite displacements in r²SCAN+rVV10", "program": "Our DFT code for the forces and phonopy 4.13 for the interpolation, with our own scripts for the force constants and sums", "known_error": "In our tests of r²SCAN, 11 of 136 crystals with a measured structure had an imaginary mode, and in 7 crystals whose lowest mode was at 20i to 73i cm⁻¹, VASP's lay within 9 cm⁻¹ of it."}, "notes": ["The force constants are from frozen waves at 8 distinct wavevectors, on a superlattice that is at least 8 Å across.", "The LO–TO splitting is from Born charges and ε∞ found by perturbation theory in our DFT code with r²SCAN.", "The zone's boundary is listed only where a wave doubles the cell.", "The dispersion's lines are in the reciprocal axes of the conventional cell, and run from Γ up to the wave that doubles the primitive cell. A point with * is interpolated, which is least sure for the lowest branches, and can make a real mode imaginary. At ζ = 0 the longitudinal modes have their shift for that direction. On a superlattice under 10 Å across, a low mode with * can be off by half or more, as one was in our test of HfVGe. Only the lowest and the highest modes are listed, and … stands for the rest.", "A negative frequency is an imaginary one.", "Wavevectors q are in the reciprocal axes of the conventional cell.", "The remaining notes are on the crystal's structure and ground state.", "The gap in r²SCAN+rVV10 is typically 20 to 30% too narrow, by our tests."], "caution": "Some of these results are doubtful; see the notes after them.", "values": {"has_imaginary_modes": true, "most_imaginary_frequency_cm-1": -99, "most_imaginary_at": "q = (0, 0, 1/2)", "highest_frequency_cm-1": 3552, "optical_frequencies_at_gamma_cm-1": [-99, -98, -98, -90, 22, 22, 60, 64, 77, 86, 98, 106, 118, 124, 126, 129, 135, 142, 160, 193, 193, 226, 227, 237, 238, 239, 242, 256, 262, 263, 264, 281, 289, 290, 291, 344, 352, 425, 430, 433, 439, 445, 445, 446, 449, 469, 479, 479, 482, 482, 491, 492, 503, 505, 514, 517, 535, 1100, 1100, 1100, 1100, 1100, 1100, 1104, 1104, 1192, 1196, 1212, 1213, 1217, 1222, 1236, 1245, 1271, 1271, 1273, 1273, 1309, 1310, 1318, 1318, 1625, 1627, 1636, 1638, 1671, 1672, 1679, 1679, 2332, 2332, 2333, 2338, 2367, 2368, 2376, 2376, 2428, 2428, 2429, 2429, 2439, 2448, 2450, 2451, 3437, 3438, 3440, 3440, 3532, 3532, 3532, 3532, 3546, 3546, 3548, 3552], "frequencies_at_zone_boundary_cm-1": {"q = (0, 0, 1/2)": [-99, -99, -92, -92, 15, 15, 16, 16, 52, 52, 73, 73, 81, 81, 106, 106, 128, 128, 132, 132, 157, 157, 194, 194, 227, 227, 239, 239, 240, 240, 259, 259, 264, 264, 285, 285, 290, 290, 354, 354, 427, 427, 437, 437, 445, 445, 448, 448, 473, 473, 482, 482, 484, 484, 504, 504, 505, 505, 544, 544, 1100, 1100, 1100, 1100, 1100, 1100, 1104, 1104, 1194, 1194, 1213, 1213, 1221, 1221, 1244, 1244, 1271, 1271, 1273, 1273, 1310, 1310, 1318, 1318, 1626, 1626, 1637, 1637, 1672, 1672, 1680, 1680, 2332, 2332, 2338, 2338, 2368, 2368, 2376, 2376, 2428, 2428, 2429, 2429, 2449, 2449, 2452, 2452, 3438, 3438, 3440, 3440, 3532, 3532, 3532, 3532, 3546, 3546, 3552, 3552], "q = (1/2, 0, 0)": [-94, -94, -91, -91, 68, 68, 69, 69, 95, 95, 97, 97, 101, 101, 120, 120, 133, 133, 146, 146, 159, 159, 169, 169, 219, 219, 222, 222, 233, 233, 254, 254, 272, 272, 282, 282, 287, 287, 351, 351, 421, 421, 429, 429, 449, 449, 460, 460, 465, 465, 487, 487, 489, 489, 504, 504, 511, 511, 521, 521, 1099, 1099, 1100, 1100, 1101, 1101, 1104, 1104, 1212, 1212, 1216, 1216, 1227, 1227, 1228, 1228, 1271, 1271, 1273, 1273, 1310, 1310, 1317, 1317, 1630, 1630, 1632, 1632, 1674, 1674, 1679, 1679, 2332, 2332, 2335, 2335, 2369, 2369, 2390, 2390, 2429, 2429, 2429, 2429, 2442, 2442, 2446, 2446, 3439, 3439, 3441, 3441, 3532, 3532, 3532, 3532, 3547, 3547, 3548, 3548], "q = (1/2, 0, 1/2)": [-94, -94, -94, -94, 62, 62, 69, 69, 95, 95, 96, 96, 110, 110, 116, 116, 133, 133, 147, 147, 158, 158, 169, 169, 219, 219, 222, 222, 233, 233, 254, 254, 272, 272, 283, 283, 287, 287, 351, 351, 421, 421, 429, 429, 449, 449, 460, 460, 466, 466, 487, 487, 490, 490, 498, 498, 513, 513, 522, 522, 1099, 1099, 1100, 1100, 1101, 1101, 1104, 1104, 1212, 1212, 1216, 1216, 1227, 1227, 1228, 1228, 1271, 1271, 1273, 1273, 1310, 1310, 1317, 1317, 1630, 1630, 1632, 1632, 1674, 1674, 1679, 1679, 2333, 2333, 2335, 2335, 2369, 2369, 2389, 2389, 2428, 2428, 2429, 2429, 2442, 2442, 2446, 2446, 3439, 3439, 3442, 3442, 3532, 3532, 3532, 3532, 3547, 3547, 3548, 3548], "q = (0, 1/2, 1/2)": [-59, -59, 21, 21, 90, 90, 107, 107, 117, 117, 121, 121, 132, 132, 133, 133, 162, 162, 162, 162, 176, 176, 180, 180, 236, 236, 242, 242, 277, 277, 280, 280, 293, 293, 294, 294, 313, 313, 316, 316, 442, 442, 457, 457, 460, 460, 466, 466, 481, 481, 488, 488, 501, 501, 506, 506, 515, 515, 526, 526, 1096, 1096, 1096, 1096, 1104, 1104, 1105, 1105, 1188, 1188, 1206, 1206, 1206, 1206, 1223, 1223, 1274, 1274, 1275, 1275, 1312, 1312, 1313, 1313, 1639, 1639, 1650, 1650, 1651, 1651, 1654, 1654, 2330, 2330, 2331, 2331, 2370, 2370, 2370, 2370, 2425, 2425, 2426, 2426, 2459, 2459, 2468, 2468, 3436, 3436, 3438, 3438, 3537, 3537, 3538, 3538, 3545, 3545, 3545, 3545], "q = (0, 1/2, 0)": [-55, -55, 29, 29, 91, 91, 105, 105, 119, 119, 120, 120, 133, 133, 133, 133, 155, 155, 167, 167, 177, 177, 178, 178, 237, 237, 240, 240, 277, 277, 280, 280, 292, 292, 295, 295, 313, 313, 317, 317, 442, 442, 458, 458, 459, 459, 467, 467, 484, 484, 485, 485, 502, 502, 505, 505, 519, 519, 522, 522, 1096, 1096, 1096, 1096, 1104, 1104, 1105, 1105, 1188, 1188, 1206, 1206, 1207, 1207, 1223, 1223, 1274, 1274, 1275, 1275, 1312, 1312, 1313, 1313, 1639, 1639, 1650, 1650, 1651, 1651, 1654, 1654, 2330, 2330, 2331, 2331, 2370, 2370, 2371, 2371, 2426, 2426, 2426, 2426, 2459, 2459, 2468, 2468, 3436, 3436, 3438, 3438, 3537, 3537, 3538, 3538, 3545, 3545, 3545, 3545], "q = (1/2, 1/2, 1/2)": [-42, -42, -42, -42, 90, 90, 90, 90, 101, 101, 101, 101, 140, 140, 140, 140, 166, 166, 166, 166, 185, 185, 185, 185, 237, 237, 237, 237, 272, 272, 272, 272, 297, 297, 297, 297, 303, 303, 303, 303, 456, 456, 456, 456, 462, 462, 462, 462, 488, 488, 488, 488, 501, 501, 501, 501, 525, 525, 525, 525, 1096, 1096, 1096, 1096, 1103, 1103, 1103, 1103, 1207, 1207, 1207, 1207, 1209, 1209, 1209, 1209, 1275, 1275, 1275, 1275, 1312, 1312, 1312, 1312, 1645, 1645, 1645, 1645, 1651, 1651, 1651, 1651, 2331, 2331, 2331, 2331, 2373, 2373, 2373, 2373, 2425, 2425, 2425, 2425, 2460, 2460, 2460, 2460, 3437, 3437, 3437, 3437, 3538, 3538, 3538, 3538, 3545, 3545, 3545, 3545], "q = (1/2, 1/2, 0)": [-41, -41, -41, -41, 90, 90, 90, 90, 101, 101, 101, 101, 139, 139, 139, 139, 166, 166, 166, 166, 185, 185, 185, 185, 237, 237, 237, 237, 272, 272, 272, 272, 297, 297, 297, 297, 303, 303, 303, 303, 456, 456, 456, 456, 462, 462, 462, 462, 488, 488, 488, 488, 501, 501, 501, 501, 524, 524, 524, 524, 1096, 1096, 1096, 1096, 1103, 1103, 1103, 1103, 1207, 1207, 1207, 1207, 1208, 1208, 1208, 1208, 1275, 1275, 1275, 1275, 1312, 1312, 1312, 1312, 1645, 1645, 1645, 1645, 1651, 1651, 1651, 1651, 2331, 2331, 2331, 2331, 2373, 2373, 2373, 2373, 2425, 2425, 2425, 2425, 2460, 2460, 2460, 2460, 3437, 3437, 3437, 3437, 3538, 3538, 3538, 3538, 3545, 3545, 3545, 3545]}, "dispersion_cm-1": {"(ζ, 0, 0)": {"ζ = 0": [-99, -98, -98, -90, 0, 0, 0, 22, 23, 60, 64, 77, 86, 98, 106, 118, 124, "…", 3532, 3532, 3546, 3548, 3548, 3552], "ζ = 1/4*": [-97, -96, -95, -89, 33, 44, 48, 70, 74, 85, 89, 92, 97, 100, 104, "…", 3532, 3546, 3548, 3548, 3550], "ζ = 1/2": [-94, -94, -91, -91, 68, 68, 69, 69, 95, 95, 97, 97, 101, 101, 120, 120, 133, 133, 146, 146, 159, 159, 169, 169, 219, 219, 222, 222, 233, 233, "…", 3441, 3441, 3532, 3532, 3532, 3532, 3547, 3547, 3548, 3548]}, "(0, ζ, 0)": {"ζ = 0": [-98, -98, -95, -90, 0, 0, 0, 22, 23, 60, 64, 77, 86, 98, 106, 118, 124, "…", 3535, 3546, 3546, 3548, 3552], "ζ = 1/4*": [-79, -72, -65, -62, 47, 65, 73, 80, 83, 96, 103, 110, 110, 118, 124, "…", 3537, 3545, 3545, 3547, 3548], "ζ = 1/2": [-55, -55, 29, 29, 91, 91, 105, 105, 119, 119, 120, 120, 133, 133, 133, 133, 155, 155, 167, 167, 177, 177, 178, 178, 237, 237, 241, 241, 277, 277, "…", 3438, 3438, 3537, 3537, 3538, 3538, 3545, 3545, 3545, 3545]}, "(0, 0, ζ)": {"ζ = 0": [-99, -98, -98, -90, 0, 0, 0, 22, 23, 60, 64, 77, 86, 98, 106, 118, 124, "…", 3532, 3532, 3546, 3546, 3552, 3552], "ζ = 1/4*": [-99, -98, -95, -90, 7, 9, 20, 21, 29, 62, 63, 78, 84, 93, 100, "…", 3532, 3532, 3546, 3546, 3552, 3552], "ζ = 3/8*": [-99, -99, -94, -91, 11, 13, 18, 19, 42, 58, 67, 79, 83, 83, 103, "…", 3532, 3532, 3532, 3546, 3546, 3551, 3552], "ζ = 1/2": [-99, -99, -92, -92, 15, 15, 16, 16, 52, 52, 73, 73, 81, 81, 106, 106, 128, 128, 132, 132, 157, 157, 194, 194, 227, 227, 239, 239, 240, 240, "…", 3440, 3440, 3532, 3532, 3532, 3532, 3546, 3546, 3551, 3551]}}, "density_of_states": {"bin_width_cm-1": 200, "percent_of_modes": [17, 13, 17, 0, 0, 7, 13, 0, 7, 0, 0, 7, 7, 0, 0, 0, 0, 10], "percent_imaginary": 3.2}, "mean_frequency_cm-1": null, "zero_point_energy_meV_per_atom": null, "vibrational_entropy_J_per_K_mol_atoms": null, "isochoric_heat_capacity_J_per_K_mol_atoms": null}, "structure": {"cell": {"a": 5.673, "b": 4.392, "c": 14.001}, "sites": [["Li", "4c", 0.1235, 0.25, 0.0737], ["B", "4c", 0.0785, 0.25, 0.8998], ["N", "4c", 0.4235, 0.25, 0.15], ["H", "4c", 0.2629, 0.25, 0.9454], ["H", "4c", 0.3876, 0.25, 0.2212], ["H", "4c", 0.408, 0.25, 0.5459], ["H", "8d", 0.0291, 0.0666, 0.3616], ["H", "8d", 0.0714, 0.0261, 0.8487]], "relaxed_in": "r²SCAN+rVV10", "starting_structure": "a calculated one from the Materials Project"}, "ground_state": {"method": "r²SCAN+rVV10", "program": "our DFT code", "energy_above_hull_meV_per_atom": 0, "magnetic_order": "none"}, "notes_on_the_results": {"notes": ["There are imaginary modes at 8 of the 8 wavevectors that were calculated. The lowest calculated mode is 99i cm⁻¹ at q = (0, 0, 1/2). It has 95% of its kinetic energy on H. H moves furthest. So the crystal would distort at 0 K, unless zero-point motion prevents it. Heat can make such a structure stable, which harmonic phonons can't show.", "The optical frequencies at Γ are without the shift of the longitudinal modes, which takes none above the highest.", "The sums over the modes don't count as values, since they need every mode to be real. With every imaginary mode, which is 3.2% of all, taken as a real one of the same size, the sums over the zone give a mean frequency of 1160 cm⁻¹, a zero-point energy of 215.7 meV per atom, and at 298 K an entropy of 12.8 and a heat capacity of 11.0 J/(K·mol of atoms). The lowest gap in the spectrum runs from 199 to 217 cm⁻¹."]}, "run_times": {"this_property": ["Our DFT code, r²SCAN+rVV10 single point, 151 runs: from 7 s (40 atoms, 48 k-points) to 19 s (80 atoms, 24 k-points) on 16 vCPUs (AMD EPYC), summing to 32 min.", "Our DFT code, r²SCAN DFPT permittivity and Born charges with their ground state (40 atoms, 24 k-points, further k-points of its own for the field's response): 15 s on 4 vCPUs (Intel Xeon 6975P-C).", "phonopy, phonon spectrum and thermal properties from given force constants (40 atoms): 10 s on 4 vCPUs (AMD EPYC).", "phonopy, phonon density of states from given force constants (40 atoms): 4 s on 4 vCPUs (AMD EPYC).", "phonopy, phonon dispersion from given force constants (40 atoms): 2 s on 4 vCPUs (AMD EPYC).", "Together these used 8.7 vCPU-hours."]}}